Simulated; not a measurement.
{"formula": "MgInVCl6", "space_group": "C2", "property": "effective masses", "method": {"name": "r²SCAN+U+rVV10 without spin–orbit coupling or phonons, as the bare bands' conductivity masses, averaged over each edge's carriers at 300 K", "program": "The DFT code and BoltzTraP2 26.3.1", "known_error": "We have no test on magnets, whose masses depend strongly on the functional and the U."}, "notes": ["A carrier's mass is the harmonic mean over directions.", "The distance to the next band is the least at one k-point, among the states within 0.1 eV of the edge.", "A density-of-states mass is that of one band with both spins which would hold as many carriers.", "Spin–orbit coupling on its heavy atoms can change the masses markedly.", "The moments are held in their order, which a real crystal may have lost at 300 K. Another order, even of nearly the same energy, can halve or double a heavy mass.", "These masses can depend strongly on the U, and with the same U two codes differed by a quarter in one of our tests. Real carriers in such a crystal may hop as small polarons, which are left out.", "Coordinates of k are in the reciprocal axes of the conventional cell.", "The remaining notes are on the crystal's structure and ground state.", "In our tests on five chlorides and bromides, the gap in r²SCAN with a U was up to 1.5 eV too narrow.", "r²SCAN+U+rVV10 can choose the wrong magnetic order, or give one to a crystal that really has none.", "With a U, an order of the d orbitals can distort a crystal far more than it really does."], "caution": "Some of these results are doubtful; see the notes after them.", "values": {"electron_mass_mₑ": 2.5, "electron_masses_by_direction_mₑ": {"at 6° from [101]": 1.1, "at 10° from [10−1]": 5.9, "along b": 7.8}, "electron_density_of_states_mass_mₑ": 1.9, "effective_density_of_conduction_states_at_300_K_per_cm3": 6.6e+19, "conduction_bottom_at": "zone-boundary point k = (0, 1, 0.5)", "distance_to_the_next_conduction_band_of_its_spin_eV": 1.43, "distance_to_the_conduction_bottom_of_the_other_spin_eV": 1.32, "hole_mass_mₑ": 0.79, "hole_masses_by_direction_mₑ": {"at 2° from the normal to the ab plane": 0.53, "at 2° from a": 0.83, "along b": 1.4}, "hole_density_of_states_mass_mₑ": 0.65, "effective_density_of_valence_states_at_300_K_per_cm3": 1.3e+19, "valence_top_at": "zone-boundary point k = (0, 0, 0.5)", "distance_to_the_next_valence_band_of_its_spin_eV": 0.78, "distance_to_the_valence_top_of_the_other_spin_eV": 0.02}, "structure": {"cell": {"a": 6.367, "b": 10.983, "c": 6.761, "beta": 90.81}, "sites": [["Mg", "2a", 0, 0, 0], ["In", "2b", 0, 0.3315, 0.5], ["V", "2a", 0, 0.6644, 0], ["Cl", "4c", 0.1247, 0.8274, 0.2082], ["Cl", "4c", 0.1798, 0.5227, 0.2069], ["Cl", "4c", 0.1943, 0.1507, 0.2057]], "relaxed_in": "r²SCAN+U+rVV10 (U = 1 eV on V)", "starting_structure": "a calculated one from the Alexandria database"}, "ground_state": {"method": "r²SCAN+U+rVV10", "program": "dft", "energy_above_hull_meV_per_atom": 97, "magnetic_order": "ferromagnetic", "kind_of_order_is_decided_in_this_method": false}, "notes_on_the_results": {"notes": ["The gap of these bands, 0.65 eV, is well under HSE06's, 1.60, but HSE06 can overstate the gaps of such compounds, so either may be the nearer.", "The remaining notes are on the crystal's structure and ground state.", "The crystal's relaxation began in space group P312 with 9 atoms in the primitive cell, and didn't keep that symmetry.", "The magnetic order is undecided, since the lowest states are too close to rank with confidence.", "The gap depends on the order: in r²SCAN+U+rVV10 and on the same k-points, another state, with opposed spins and no net moment, has a gap that is 0.09 eV wider."]}, "run_times": {"this_property": ["r²SCAN+U+rVV10 single point with band energies, 5 runs (9 atoms, 192 k-points, spin-polarised): from 38 s (bands at 72 k-points) to 1.7 min (bands at 320 k-points) on 16 vCPUs (Intel Xeon), summing to 5.1 min.", "BoltzTraP2, band interpolation and Boltzmann transport (9 atoms, 3 bands, 577 irreducible k-points): 4 s on 4 vCPUs (AMD EPYC).", "Together these used 82 vCPU-minutes."]}}